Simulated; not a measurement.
{"formula": "V2MoGe6", "space_group": "C222", "property": "electric field gradients and quadrupole couplings", "method": {"name": "r²SCAN", "program": "dft", "known_error": "In our tests on 74 crystals, none a known magnet or with a U, 83 quadrupole couplings lay typically 10% from the measured ones, but small ones can be far off, and in four salts with nearly degenerate d orbitals Fe's Mössbauer splittings were mostly 1.6 to 3 times too large."}, "notes": ["The gradients are for atoms at rest. Vzz is the tensor's principal value of largest size. A coupling is the size of eQVzz/h, for the isotope's tabulated quadrupole moment Q (Stone, IAEA, INDC(NDS)-0833, 2021). A site's number counts its element's sites in the structure's order.", "The gradients are those of the magnetic state, whose order, uneven filling of the orbitals or slight distortion can give a site a gradient or an asymmetry that the structure's symmetry forbids. Where it makes a site's atoms differ, the largest is given. An NQR line leaves out the hyperfine field of that order, which would split it.", "The remaining notes are on the crystal's structure and ground state.", "r²SCAN can give a metal moments that are too large, or that the real one lacks, and can choose the wrong order."], "caution": "Some of these results are doubtful; see the notes after them.", "structure": {"cell": {"a": 4.815, "b": 8.317, "c": 6.621}, "sites": [["V", "4k", 0.25, 0.25, 0.6675], ["Mo", "2a", 0, 0, 0], ["Ge", "4g", 0, 0.3325, 0], ["Ge", "8l", 0.2447, 0.4164, 0.3359]], "relaxed_in": "r²SCAN", "starting_structure": "a calculated one from the Alexandria database"}, "values": {"sites": {"V": {"Vzz_1e21_V_per_m2": 0.89, "asymmetry": 0.36, "Vzz_axis": "at 67° to its shortest bond (to Ge)", "isotope": "51V", "quadrupole_coupling_size_MHz": 1.12, "highest_NQR_line_MHz": 0.236}, "Mo": {"Vzz_1e21_V_per_m2": -1.33, "asymmetry": 0.67, "isotope": "95Mo", "quadrupole_coupling_size_MHz": 0.708, "highest_NQR_line_MHz": 0.198}, "Ge1": {"Vzz_1e21_V_per_m2": -7.25, "asymmetry": 0.71, "isotope": "73Ge", "quadrupole_coupling_size_MHz": 34.4, "highest_NQR_line_MHz": 5.48}, "Ge2": {"Vzz_1e21_V_per_m2": -6.84, "asymmetry": 0.65, "isotope": "73Ge", "quadrupole_coupling_size_MHz": 32.4, "highest_NQR_line_MHz": 5.22}}}, "ground_state": {"method": "r²SCAN", "program": "dft", "energy_above_hull_meV_per_atom": 88, "magnetic_order": "antiferromagnetic", "kind_of_order_is_decided_in_this_method": false}, "notes_on_the_results": {"notes": ["By Löwdin's projections, V's d orbitals hold 4.11 electrons, and dxy + dx²−y² − (dxz + dyz)/2 − dz² is +0.05, with z along the axis of Vzz. These counts move charge from anions to cations, so they compare only between sites with like neighbours, and to about 0.03 electron. A positive imbalance makes Vzz more positive, but uneven p orbitals, which aren't counted, often outweigh it.", "At Mo, Ge1 and Ge2, a coarser mesh of k-points may change the gradient by up to a quarter, or by 0.04 × 10²¹ V/m² where it is small.", "The remaining notes are on the crystal's structure and ground state.", "The magnetic order is undecided, since the lowest states are too close to rank with confidence."]}, "run_times": {"this_property": ["r²SCAN single point with electric field gradients, 2 runs (18 atoms, spin-polarised): 88 s (350 k-points) and 1.9 min (700 k-points) on 16 vCPUs.", "r²SCAN single point (18 atoms, 336 k-points, spin-polarised): 1.7 min on 16 vCPUs (AMD EPYC).", "Together these used 81 vCPU-minutes."]}}